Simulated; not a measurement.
{"formula": "C15H13FO3S", "space_group": "P-1", "property": "spin–orbit splittings at the band edges", "method": {"name": "r²SCAN with spin–orbit coupling", "program": "dft", "known_error": "In our tests on 11 semiconductors with no atom heavier than tellurium, r²SCAN's split-off energies were typically 5% under the measured ones (in Carrier and Wei, arXiv:cond-mat/0403409), while its gaps are usually too narrow, and its spin splittings have had only one test against measurement (Sakano et al., arXiv:1205.3005)."}, "notes": ["The bands, and so the gap, were made self-consistent with spin–orbit coupling, with no atom moved.", "The crystal has an inversion, which with time reversal keeps every level twofold, so no band's spins are split.", "Coordinates of k are in the reciprocal axes of the conventional cell.", "The remaining notes are on the crystal's structure and ground state.", "In a crystal of molecules, the gap in r²SCAN+rVV10 was typically 35 to 45% narrower than by G₀W₀ in our tests."], "structure": {"cell": {"a": 5.453, "b": 8.438, "c": 14.111, "alpha": 81.82, "beta": 89.8, "gamma": 74}, "sites": [["C", "2i", 0.021, 0.2917, 0.3901], ["C", "2i", 0.0381, 0.1196, 0.6737], ["C", "2i", 0.0468, 0.6436, 0.1683], ["C", "2i", 0.0713, 0.1466, 0.349], ["C", "2i", 0.0843, 0.9608, 0.6338], ["C", "2i", 0.0986, 0.4941, 0.1319], ["C", "2i", 0.1808, 0.8429, 0.2589], ["C", "2i", 0.1843, 0.6744, 0.5505], ["C", "2i", 0.2306, 0.678, 0.2247], ["C", "2i", 0.2923, 0.9194, 0.5753], ["C", "2i", 0.3442, 0.7768, 0.5325], ["C", "2i", 0.3356, 0.3778, 0.1528], ["C", "2i", 0.4127, 0.7692, 0.9985], ["C", "2i", 0.4649, 0.5585, 0.2465], ["C", "2i", 0.481, 0.592, 0.7894], ["H", "2i", 0.0416, 0.5337, 0.9124], ["H", "2i", 0.1353, 0.2633, 0.8482], ["H", "2i", 0.1372, 0.3776, 0.3773], ["H", "2i", 0.1324, 0.9437, 0.1977], ["H", "2i", 0.2341, 0.1178, 0.3038], ["H", "2i", 0.2375, 0.7464, 0.9746], ["H", "2i", 0.2991, 0.685, 0.7727], ["H", "2i", 0.354, 0.8543, 0.2928], ["H", "2i", 0.3648, 0.8819, 0.0324], ["H", "2i", 0.4117, 1.0031, 0.5644], ["H", "2i", 0.3925, 0.4146, 0.7098], ["H", "2i", 0.5035, 0.744, 0.486], ["H", "2i", 0.4712, 0.3366, 0.9528], ["O", "2i", 0.1703, 0.214, 0.6532], ["O", "2i", 0.174, 0.1659, 0.07], ["O", "2i", 0.4229, 0.9404, 0.8304], ["S", "2i", 0.411, 0.1909, 0.1027], ["F", "2i", 0.2319, 0.5363, 0.509]], "relaxed_in": "r²SCAN+rVV10", "starting_structure": "a measured one from the Crystallography Open Database"}, "values": {"r²SCAN_gap_without_the_coupling_eV": 3.45, "r²SCAN_gap_with_the_coupling_eV": 3.45, "valence_top_at": "near k = (0.07, −0.14, 0.34)", "conduction_bottom_at": "zone-boundary point k = (0.5, 0.5, 0)", "valence_spin_splitting_meV": 0, "valence_spin_splitting_coefficient_α_eV_Å": 0, "conduction_spin_splitting_meV": 0, "conduction_spin_splitting_coefficient_α_eV_Å": 0}, "ground_state": {"method": "r²SCAN+rVV10", "program": "dft", "energy_above_hull_meV_per_atom": 217, "magnetic_order": "none"}, "notes_on_the_results": {"notes": ["Without the coupling, neither edge is a threefold level that lies clear of the other bands, so no split-off energy is given.", "The remaining notes are on the crystal's structure and ground state.", "Its volume ends 5% smaller than in the measured structure from which it began. The calculation leaves out thermal and zero-point expansion."]}, "run_times": {"this_property": ["r²SCAN single point, 2 runs (66 atoms): 10 s (20 k-points) and 29 s (80 k-points) on 16 vCPUs (Intel Xeon).", "r²SCAN single point with band energies, 2 runs (66 atoms, 20 k-points): 18 s (bands at 30 k-points) and 26 s (bands at 54 k-points) on 16 vCPUs (Intel Xeon).", "r²SCAN+SOC single point with band energies (66 atoms, 20 k-points, with a search for the band edges over many further k-points): 41 s on 16 vCPUs (Intel Xeon).", "Together these used 33 vCPU-minutes."]}}